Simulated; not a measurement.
{"formula": "AuInS", "space_group": "P2_1/c", "property": "point defect", "of": {"defect": "Tm on In's site"}, "method": {"name": "HSE06 supercell at one k-point, with the atoms held where r²SCAN left them after a search in PBEsol, and corrected for its size, with the 4f electrons of Tm held in the core, as many as Tm³⁺ has", "program": "VASP 6.6.1, with our DFT code for the band gap and the permittivities, and pydefect 0.10.1 for the correction", "known_error": "This sort of defect wasn't checked systematically, but donors' levels deeper than 0.1 eV were 0.3 eV from measured ones on average, and anion vacancies' 0.5 eV; any level at which the 4f shell of Tm gains or loses an electron is missing, and so is any charge that needs one."}, "notes": ["Charges from +2 to 0 were calculated, in a supercell of 48 atoms whose images lie 9.9 Å apart. There, at one mean-value k-point, away from Γ, VASP relaxed ten defect structures with PBEsol, and then, with r²SCAN, the best at each charge that the defect held. A relaxation stops, often at its first step in the second functional, once it is predicted to gain under 4 meV more in the first or 8 meV in the second, and that gain is counted. One that runs out of steps may have up to 50 meV left. The size correction (after Kumagai and Oba) uses a static permittivity of 12 to 25 by axis.", "VASP then ran HSE06 on one of the defect's structures and on the perfect cell, with the atoms held. Those are the states that were stable in r²SCAN or might become so, and the hybrid hasn't tested any other charge. The valence-band top is the perfect cell's highest level, moved by r²SCAN's step from its k-point to the true top, and the gap of 1.4 eV is HSE06's by our DFT code. These values leave out spin–orbit coupling, which hardly changes the ground state's gap.", "Only the nearest neighbours are listed, so longer bonds may be left out.", "The remaining notes are on the crystal's structure and ground state.", "The gap in r²SCAN is typically 20 to 30% too narrow, by our tests."], "caution": "Some of these results are doubtful; see the notes after them.", "structure": {"cell": {"a": 6.608, "b": 6.419, "c": 7.206, "beta": 114.58}, "sites": [["Au", "4e", 0.2342, 0.2417, 0.2561], ["In", "4e", 0.3674, 0.6139, 0.1963], ["S", "4e", 0.1397, 0.6263, 0.8017]], "relaxed_in": "r²SCAN", "starting_structure": "a calculated one from the Alexandria database"}, "values": {"host_band_gap_eV": 1.39, "stable_charges": [0], "further_charges_may_be_stable": true, "transition_levels": []}, "ground_state": {"method": "r²SCAN", "program": "our DFT code", "energy_above_hull_meV_per_atom": 42, "magnetic_order": "none"}, "notes_on_the_results": {"notes": ["The defect is neutral at every Fermi level, with no level found in the gap. No positive state was found to be stable in the gap. No negative state was found to be stable in the gap.", "Counting from the valence-band top, the study from r²SCAN's energies, in the same gap, has no level in the gap.", "At a charge of 0, it has 2 S at 2.57 to 2.60 Å and 2 Au at 2.73 Å, where In had 2 S at 2.56 to 2.61 Å and 2 Au at 2.64 Å.", "The 4f electrons of Tm are held in the core, so any band edge, level or trapping that they would bring is left out. No run was made at a negative charge, since the search stops where PBEsol shows no level of the defect's own for more electrons, so such a state isn't ruled out."]}, "run_times": {"this_property": ["Our DFT code, r²SCAN single point (12 atoms, 36 k-points): 12 s on 4 vCPUs (Intel Xeon).", "Our DFT code, HSE06 single point with band energies (12 atoms, 64 k-points, bands at 7 k-points): 3.3 min on 16 vCPUs (AMD EPYC).", "Our DFT code, r²SCAN single point with band energies (12 atoms, 80 k-points, bands at 4 k-points): 20 s on 4 vCPUs (Intel Xeon).", "Our DFT code, r²SCAN DFPT Γ-point phonons, permittivity and Born charges with their ground state (12 atoms, 90 k-points, 7×7×7 k-mesh for the density and further k-points of its own for the field's response): 2.1 min on 16 vCPUs (AMD EPYC).", "pydefect, finite-size charge corrections, 5 runs: 1 to 2 s each on 4 vCPUs (AMD EPYC), summing to 8 s.", "Its runs, timed or not, include those on the perfect crystal, and the semilocal search for the defect's structures."]}}